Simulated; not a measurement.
{"title": "A matched pair for the selective deposition of Ru: RuCpEt(CO)₂, with SiMe₂(NMe₂)₂ as the inhibitor, on Ru(0001) and on SiOCH", "precursor": "RuCpEt(CO)₂ [dicarbonyl(cyclopentadienyl)(ethyl)ruthenium]", "inhibitor": "SiMe₂(NMe₂)₂ [bis(dimethylamino)dimethylsilane]", "co-reactant": "H₂ [hydrogen]", "series": ["Selective deposition: each precursor, after SiMe₂(NMe₂)₂ [bis(dimethylamino)dimethylsilane], on two surfaces. The first is bare Ru(0001), and the second is methylated amorphous SiO₂ (a model of SiOCH), with 2.8 Si–CH₃ and 1.4 OH per nm²", "Selective deposition: RuCpEt(CO)₂ [dicarbonyl(cyclopentadienyl)(ethyl)ruthenium], after each inhibitor, on two surfaces. The first is bare Ru(0001), and the second is methylated amorphous SiO₂ (a model of SiOCH), with 2.8 Si–CH₃ and 1.4 OH per nm²"], "method": "Plane-wave PAW DFT, on periodic slabs. Learned potentials quenched any glass and proposed the poses and paths, and r²SCAN+rVV10 refined the lowest, so it gives the structures, bond lengths and charges. The other functionals' energies are single points on those structures, with hybrids only where the slab has a gap. A lower pose or path may exist, and only a few sorts of first reaction were searched. On a layer those were up to three sorts at what is left of the surface, and one attack on the inhibitor.", "known_errors": "Such calculations failed our test of whether they predict a measured selectivity. A kinetic rule, which we fixed beforehand, turned their energies into a call of growth on one surface, on the other, or with no selectivity. It was right for 22 of 50 published cases (44%), where always saying “no selectivity” is right for 25. Of the 25 selective cases it got 6 and had 3 backwards, and it called 9 of the other 25 selective. Where all the functionals agreed it was right for 19 of 38. On 24 further cases it got 11, as does that same guess. This tests the slabs, the energies and that rule together, and says nothing of any one energy's accuracy. The simpler comparisons of rates that are given here weren't tested themselves, and neither they nor the methods' agreement should be read as a forecast of whether or where a film grows. Each surface is one small, ideal patch, which is taken to stay as it is. A rate is that of the most reactive site that was found, however scarce, so a face with few such sites can seem as reactive as one with many. Steps, grain boundaries, dirt, later reactions, the precursor's decomposition in the gas and the growth of nuclei are left out, so a ratio of first steps' rates isn't a film's selectivity. This method's transition states missed our check against measurements: r²SCAN+rVV10 put 18 of 19, mostly of small molecules on silicon and metals, lower against the gas than experiments do, and was off by 0.38 eV on average (76% of their mean size, or 3.7 decades in a rate at 250 °C), and rev-vdW-DF2 by 0.30 eV (59%). A second check judged r²SCAN+rVV10's mean errors by pass marks that we fixed beforehand. Its measurements are mostly of small molecules, and its desorptions mostly of weakly bound ones, near 200 K. The 55 free-energy barriers to desorption from metals were 22% off, mostly too high, which passes, but is no better than guessing one value for all (rev-vdW-DF2 was 30% off, mostly too low, and misses). Without Au and Ag r²SCAN+rVV10's error is 32%, which would miss. The 31 on bare oxides and graphite were 18% off, which passes (rev-vdW-DF2 was 29% off, and misses). The 20 prefactors of desorption were 1.5 decades off, mostly too high, which only just passes, but is no better than guessing one value for all. The 16 free-energy barriers to a first reaction on metals were 26% off, mostly too low, which misses (rev-vdW-DF2 was 26% off, mostly too low, and misses). The 14 free-energy barriers to a layer's decomposition on metals were 51% off, mostly too high, which misses, and is no better than guessing one value for all (rev-vdW-DF2 was 50% off, and misses). The worst was four times too high, in a perfect layer that left its fragments no free site, and 3 more layers gave no value. The 10 chances that a precursor reacts at a collision were 4.2 decades off, too high in 8, which misses, and is no better than guessing one value for all (rev-vdW-DF2 was 4.0 decades off, too high in 8, and misses). About half of those references are our estimates from the dose that saturates a face, whereas the calculation is for its best site. The 12 chances that H₂ or CH₄ reacts at a collision with a metal were 1.6 decades off, too high in 12, which passes (rev-vdW-DF2 was 1.0 decades off, too high in 10, and passes). The 43 full layers' densities were 27% off, which misses. On metals the outcome was right for 42 of 43 molecules that react on heating, and 18 of 27 that leave whole, which misses. Another 5 of its slowest cases hadn't ended. No rate was checked for a precursor of Mo, Ru or Hf, on a native oxide, or for any precursor on a layer. The SiOCH slab may not be in its lowest form. ", "definitions": "Energies are electronic ones, in eV, with no zero-point term. A binding energy, a top and a reaction energy count from the surface and the molecule apart, and are negative where they lie lower. A reaction's top is its highest saddle, or what stands in for one, and its products may lie higher still. Its barrier is that top above the whole molecule's bound state, as it's given. No barrier was searched between that state and the gas or a path's start, so the desorption barrier is taken as the binding's size. A reaction's values are those of the site where its path was followed, and its product may lie lower at another. A table of the fastest reaction's rates takes each method's own fastest at each temperature. But on a layer each reaction's way in from the gas was followed too, and gives the top where it's the harder step. A layer's loss counts from the intact layer, with any co-reactant apart. It's that of one of the better-held molecules, so a weaker one may go sooner, and the last ones later. A method that has no value for it is given r²SCAN+rVV10's in the fates. Those and the uptakes are a freshly dosed layer's, before any co-reactant. A star marks what is bound to the surface, and ·H a molecule or ligand that has taken up a hydrogen.", "rates": {"about": "Rates are by transition-state theory, from each named method's energies on r²SCAN+rVV10's structures, with a value for each temperature. The spread is the range of the methods' logarithms. rev-vdW-DF2 and optB88-vdW are close kin, so their agreement shows little. Gases are ideal, with their translation, rigid rotation, symmetry number and spin. Calculated vibrations are r²SCAN+rVV10's harmonic ones, of the whole molecule and of the surface's light atoms that it engages. A small imaginary one counts as real, and any under 50 cm⁻¹ is raised to that. Estimated vibrations come from a rule of ours, which turns a gas's rigid motions into soft vibrations and is fitted to calculated ones, so their prefactors are only typical ones. On 919 calculated states, most of them outside that fit, it misses the free energy's thermal part by 12% on average (about 13-fold in a rate at 280 °C), and by far more with bulky ligands, so it's shifted to match a like calculated state where there is one. For a bulky precursor that is bonded or reacting on an insulator's layer, that shift instead comes from fits of ours to how tightly its structure is held, made on about 4,000 calculated states. With each face left out in turn, they miss those states' thermal part by 5% on average (about threefold in a rate at 250 °C). They're less sure in the most crowded states, and at a top that is no saddle. On a conductor's layer the same fits are used, and are less sure, since they were made on insulators. They're corrected there by half of their mean miss on the clean face, for that precursor or else for others. Every site is taken to cover 0.2 nm², to match the calculated one, to ignore its neighbours and to trap each molecule that strikes it while it's empty. Desorption follows from that by detailed balance. “At once” marks a constant over kT/h, about 10¹³ s⁻¹, where this theory fails and no spread is given. A reaction's rate is how fast an unreacted site is converted for good, if that were its only reaction. A product can fall back until its by-product leaves, or until a further step uses it up, which is assumed to take a second. Only the time that a site spends unreacted is counted, so a rate can exceed that step's. A layer's group that leaves as a molecule counts as lost only once it's in the gas. An H atom that splits off an arriving molecule on a metal is assumed not to return. The rate includes the wait for a molecule, so it can't exceed the collisions, and methods that all reach that limit may still differ on the barrier. Tunnelling, other conformers and a weakly bound molecule's free gliding are left out, so the spread isn't the whole error. These are single steps on an ideal face, and not rates of growth.", "celsius": [150, 250, 350], "pressures_Pa": {"precursor": 10, "inhibitor": 100, "co-reactant": 100}}, "surfaces": {"Ru(0001)": {"is": "bare Ru(0001)", "work_function_eV": {"r²SCAN+rVV10": 5.15}}, "SiOCH": {"is": "methylated amorphous SiO₂ (a model of SiOCH), with 2.8 Si–CH₃ and 1.4 OH per nm²", "note": "This is one patch of 1.5 nm² of one glass, whose sites differ from each other and from other patches'. It has strained small rings, and hollows about 5 Å deep. Its methyls are all on top, where a real low-k film also has them inside, and often pores.", "slab's_band_edges_from_the_vacuum_eV": {"r²SCAN+rVV10": {"highest_filled": -7.73, "lowest_empty": -1.43}, "HSE06-D3(BJ)": {"highest_filled": -8.57, "lowest_empty": -1.24}}}}, "precursor_on_the_clean_surfaces": {"Ru(0001)": {"cell": "1.01 nm², 64 atoms before the gas, 3×3 k-points and 540 eV", "whole_molecule": {"held_by": "5 bonds between its C and the face's Ru, 2 bonds between its O and the face's Ru and 3 bonds between its Ru and the face's Ru", "shortest_distances_Å": {"its C to the face's Ru": 2.04, "its O to the face's Ru": 2.13, "its Ru to the face's Ru": 2.79}, "its_most_stretched_bond": "C–O, by 9%", "bader_charge_of_the_bound_molecule_e": -0.93, "binding_energy_eV": {"r²SCAN+rVV10": -3.23, "rev-vdW-DF2": -2.72, "optB88-vdW": -2.55, "spread": "0.68 eV (21%)"}, "vibrations": "calculated", "desorption": {"log10_prefactor_per_second_at_250_C": 19.8, "log10_rate_constant_per_second": {"r²SCAN+rVV10": [-18.4, -11.1, -6.1], "rev-vdW-DF2": [-12.3, -6.1, -2.0], "optB88-vdW": [-10.3, -4.5, -0.6], "spread": [8.1, 6.6, 5.5]}}}, "fastest_reaction_by_r²SCAN+rVV10_at_250_C": {"equation": "RuCpEt(CO)₂ → C₉H₉O₂Ru* + H*, by C–H scission", "doubts": ["Some of these results are doubtful; see the notes after them."], "sort": "scission of one of its C–H bonds", "lengths_at_its_top_Å": {"C–H, parting": 1.43}, "bader_charge_of_the_gas's_atoms_at_its_end_e": -1.42, "barrier_eV": {"r²SCAN+rVV10": 0.19, "rev-vdW-DF2": 0.19, "optB88-vdW": 0.32, "spread": "0.13 eV (68%)"}, "top_eV": {"r²SCAN+rVV10": -3.04, "rev-vdW-DF2": -2.52, "optB88-vdW": -2.23, "spread": "0.81 eV (27%)"}, "reaction_energy_eV": {"r²SCAN+rVV10": -3.64, "rev-vdW-DF2": -3.07, "optB88-vdW": -2.77, "spread": "0.87 eV (24%)"}, "vibrations": "calculated and estimated", "log10_prefactor_per_second_at_250_C": 12.9, "notes_on_the_results": {"doubts": ["Another proposed path, which might be lower, came to nothing in DFT."]}}, "log10_rate_of_the_fastest_reaction_per_site_per_second": {"r²SCAN+rVV10": [4.2, 4.2, 4.1], "rev-vdW-DF2": [4.2, 4.2, 4.1], "optB88-vdW": [4.2, 4.2, 4.1], "spread": [0.0, 0.0, 0.0]}, "other_reactions": [{"equation": "RuCpEt(CO)₂ → Ru(C₅H₅)Et(CO)* + CO*", "doubts": ["Some of these results are doubtful; see the notes after them."], "r²SCAN+rVV10": {"top_eV": -3.17, "reaction_energy_eV": -3.89}, "notes_on_the_results": {"doubts": ["Its reaction energy is that of a lower form of the product, to which no way was calculated."]}}]}, "SiOCH": {"cell": "1.45 nm², 109 atoms before the gas, 1×1 k-points and 540 eV", "doubts": ["Some of these results are doubtful; see the notes after them."], "whole_molecule": {"held_by": "1 hydrogen bond between its O and the face's H", "shortest_distances_Å": {"its O to the face's H": 1.98}, "bader_charge_of_the_bound_molecule_e": 0.0, "binding_energy_eV": {"r²SCAN+rVV10": -0.77, "rev-vdW-DF2": -0.7, "optB88-vdW": -0.99, "HSE06-D3(BJ)": -0.85, "ωB97M-V": -0.78, "spread": "0.29 eV (38%)"}, "vibrations": "calculated", "desorption": {"log10_prefactor_per_second_at_250_C": 18.4, "log10_rate_constant_per_second": {"r²SCAN+rVV10": [10.6, 12.1, 13.1], "rev-vdW-DF2": [11.4, 12.8, "at once"], "optB88-vdW": [8.0, 10.0, 11.3], "HSE06-D3(BJ)": [9.6, 11.3, 12.4], "ωB97M-V": [10.4, 12.0, 13.0], "spread": [3.4, 2.8, null]}}}, "fastest_reaction_by_r²SCAN+rVV10_at_250_C": {"equation": "O–H* + RuCpEt(CO)₂ → O–RuEt(CO)₂* + CpH", "sort": "exchange of its C₅H₅ with the face's O–H", "lengths_at_its_top_Å": {"O–H, parting": 1.29, "H–C, forming": 1.33, "Ru–O, forming": 2.11}, "barrier_eV": {"r²SCAN+rVV10": 1.29, "rev-vdW-DF2": 1.29, "optB88-vdW": 1.25, "HSE06-D3(BJ)": 1.37, "ωB97M-V": 1.6, "spread": "0.35 eV (27%)"}, "top_eV": {"r²SCAN+rVV10": 0.52, "rev-vdW-DF2": 0.6, "optB88-vdW": 0.27, "HSE06-D3(BJ)": 0.53, "ωB97M-V": 0.83, "spread": "0.56 eV (108%)"}, "reaction_energy_with_the_by_product_in_the_gas_eV": {"r²SCAN+rVV10": 1.24, "rev-vdW-DF2": 1.18, "optB88-vdW": 0.94, "HSE06-D3(BJ)": 1.18, "ωB97M-V": 1.43, "spread": "0.49 eV (40%)"}, "desorption_barrier_of_the_by_product_eV": {"r²SCAN+rVV10": 1.05, "rev-vdW-DF2": 0.92, "optB88-vdW": 1.09, "HSE06-D3(BJ)": 1.02, "ωB97M-V": 1.12, "spread": "0.20 eV (19%)"}, "vibrations": "calculated", "log10_prefactor_per_second_at_250_C": 12.8}, "log10_rate_of_the_fastest_reaction_per_site_per_second": {"r²SCAN+rVV10": [-10.8, -8.1, -6.3], "rev-vdW-DF2": [-10.1, -7.6, -6.3], "optB88-vdW": [-7.3, -5.3, -4.0], "HSE06-D3(BJ)": [-10.1, -7.6, -6.0], "ωB97M-V": [-10.1, -8.5, -7.3], "spread": [3.5, 3.2, 3.3]}, "other_reactions": [{"equation": "O–H* + RuCpEt(CO)₂ → O–Ru(C₅H₅)(CO)₂* + C₂H₆", "doubts": ["Some of these results are doubtful; see the notes after them."], "r²SCAN+rVV10": {"top_eV": 0.84, "reaction_energy_with_the_by_product_in_the_gas_eV": -0.51}, "notes_on_the_results": {"doubts": ["Another proposed path, which might be lower, came to nothing in DFT."]}}, {"equation": "RuCpEt(CO)₂ → Ru(C₅H₅)Et(CO)* + CO", "r²SCAN+rVV10": {"reaction_energy_with_the_by_product_in_the_gas_eV": 1.57}}], "notes_on_the_results": {"doubts": ["D3's coefficients for Ru switch near these structures, by a step of about 0.09 eV for each such atom, so HSE06-D3(BJ)'s values are less sure."]}}}, "inhibitor_on_the_clean_surfaces": {"Ru(0001)": {"cell": "1.01 nm², 64 atoms before the gas, 3×3 k-points and 510 eV", "whole_molecule": {"held_by": "2 bonds between its N and the face's Ru", "shortest_distances_Å": {"its N to the face's Ru": 2.3}, "its_most_stretched_bond": "Si–N, by 4%", "bader_charge_of_the_bound_molecule_e": 0.05, "binding_energy_eV": {"r²SCAN+rVV10": -2.08, "rev-vdW-DF2": -1.63, "optB88-vdW": -1.66, "spread": "0.45 eV (22%)"}, "vibrations": "calculated", "desorption": {"log10_prefactor_per_second_at_250_C": 20.5, "log10_rate_constant_per_second": {"r²SCAN+rVV10": [-3.6, 1.0, 4.1], "rev-vdW-DF2": [1.7, 5.3, 7.8], "optB88-vdW": [1.4, 5.0, 7.5], "spread": [5.3, 4.3, 3.7]}}}, "fastest_reaction_by_r²SCAN+rVV10_at_250_C": {"equation": "SiMe₂(NMe₂)₂ → C₆H₁₇N₂Si* + H*, by C–H scission", "doubts": ["Some of these results are doubtful; see the notes after them."], "sort": "scission of one of its C–H bonds", "lengths_at_its_top_Å": {"C–H, parting": 1.42}, "bader_charge_of_the_gas's_atoms_at_its_end_e": -0.55, "barrier_eV": {"r²SCAN+rVV10": 0.23, "rev-vdW-DF2": 0.26, "optB88-vdW": 0.39, "spread": "0.16 eV (70%)"}, "top_eV": {"r²SCAN+rVV10": -1.84, "rev-vdW-DF2": -1.37, "optB88-vdW": -1.27, "spread": "0.57 eV (31%)"}, "reaction_energy_eV": {"r²SCAN+rVV10": -2.75, "rev-vdW-DF2": -2.23, "optB88-vdW": -2.15, "spread": "0.60 eV (22%)"}, "vibrations": "calculated", "log10_prefactor_per_second_at_250_C": 12.3, "notes_on_the_results": {"doubts": ["Its reaction energy is that of a lower form of the product, to which no way was calculated."]}}, "log10_rate_of_the_fastest_reaction_per_site_per_second": {"r²SCAN+rVV10": [5.3, 5.3, 5.2], "rev-vdW-DF2": [5.3, 5.3, 5.2], "optB88-vdW": [5.3, 5.3, 5.2], "spread": [0.0, 0.0, 0.0]}, "other_reactions": [{"equation": "SiMe₂(NMe₂)₂ → SiMe₂(NMe₂)* + NMe₂*", "r²SCAN+rVV10": {"top_eV": -1.46, "reaction_energy_eV": -2.41}, "notes_on_the_results": {"doubts": ["At 250 °C its product mostly falls back."]}}]}, "SiOCH": {"cell": "1.45 nm², 109 atoms before the gas, 1×1 k-points and 540 eV", "whole_molecule": {"held_by": "1 hydrogen bond between its N and the face's H", "shortest_distances_Å": {"its N to the face's H": 1.6}, "bader_charge_of_the_bound_molecule_e": 0.1, "binding_energy_eV": {"r²SCAN+rVV10": -0.92, "rev-vdW-DF2": -0.86, "optB88-vdW": -1.1, "HSE06-D3(BJ)": -0.95, "ωB97M-V": -0.9, "spread": "0.24 eV (26%)"}, "vibrations": "calculated", "desorption": {"log10_prefactor_per_second_at_250_C": 18.3, "log10_rate_constant_per_second": {"r²SCAN+rVV10": [8.5, 10.4, 11.6], "rev-vdW-DF2": [9.1, 10.8, 12.0], "optB88-vdW": [6.3, 8.6, 10.1], "HSE06-D3(BJ)": [8.0, 10.0, 11.3], "ωB97M-V": [8.6, 10.5, 11.7], "spread": [2.8, 2.2, 1.9]}}}, "fastest_reaction_by_r²SCAN+rVV10_at_250_C": {"equation": "O–H* + SiMe₂(NMe₂)₂ → O–SiMe₂(NMe₂)* + HNMe₂", "sort": "exchange of its NMe₂ with the face's O–H", "lengths_at_its_top_Å": {"O–H, parting": 1.72, "H–N, forming": 1.04, "Si–O, forming": 2.26}, "barrier_eV": {"r²SCAN+rVV10": 0.56, "rev-vdW-DF2": 0.56, "optB88-vdW": 0.52, "HSE06-D3(BJ)": 0.6, "ωB97M-V": 0.48, "spread": "0.12 eV (21%)"}, "top_eV": {"r²SCAN+rVV10": -0.36, "rev-vdW-DF2": -0.31, "optB88-vdW": -0.58, "HSE06-D3(BJ)": -0.35, "ωB97M-V": -0.42, "spread": "0.27 eV (75%)"}, "reaction_energy_with_the_by_product_in_the_gas_eV": {"r²SCAN+rVV10": -1.1, "rev-vdW-DF2": -1.01, "optB88-vdW": -1.2, "HSE06-D3(BJ)": -1.18, "ωB97M-V": -1.14, "spread": "0.19 eV (17%)"}, "desorption_barrier_of_the_by_product_eV": {"r²SCAN+rVV10": 0.42, "rev-vdW-DF2": 0.39, "optB88-vdW": 0.57, "HSE06-D3(BJ)": 0.47, "ωB97M-V": 0.46, "spread": "0.18 eV (43%)"}, "vibrations": "calculated", "log10_prefactor_per_second_at_250_C": 11.1}, "log10_rate_of_the_fastest_reaction_per_site_per_second": {"r²SCAN+rVV10": [0.3, -0.2, -0.5], "rev-vdW-DF2": [-0.3, -0.6, -0.9], "optB88-vdW": [2.9, 2.0, 1.3], "HSE06-D3(BJ)": [0.3, -0.2, -0.5], "ωB97M-V": [1.1, 0.5, 0.1], "spread": [3.2, 2.6, 2.2]}}}, "inhibitor_layers": {"Ru(0001)": {"form": "a layer of SiC₆H₁₇N₂ from SiMe₂(NMe₂)₂, held by C–Ru and N–Ru bonds (SiMe₂(NMe₂)₂ → SiC₆H₁₇N₂* + ½ H₂)", "molecules_in_the_cell": 3, "molecules_per_nm2": 1.9, "height_Å": 5.5, "bonds_to_the_face": {"C–Ru": {"for_each_molecule": 1.7, "mean_Å": 2.22}, "N–Ru": {"for_each_molecule": 1.3, "mean_Å": 2.29}}, "share_of_the_face_hidden_from_above": 0.93, "widest_opening_from_above_Å": 1.3, "widest_opening_with_one_missing_Å": 5.4, "energy_of_adding_the_first_eV": {"r²SCAN+rVV10": -2.2, "rev-vdW-DF2": -1.79, "optB88-vdW": -1.77, "spread": "0.43 eV (20%)"}, "loss_by_heat": {"equation": "C₆H₁₇N₂Si* → CH₂* + C₅H₁₅N₂Si*", "doubts": ["Only the scission of one of each molecule's Si–C bonds was searched. Its other bonds may part far sooner.", "Some of these results are doubtful; see the notes after them."], "top_eV": {"r²SCAN+rVV10": 0.22, "rev-vdW-DF2": 0.22, "optB88-vdW": 0.38, "spread": "0.16 eV (73%)"}, "reaction_energy_eV": {"r²SCAN+rVV10": -0.59, "rev-vdW-DF2": -0.53, "optB88-vdW": -0.32, "spread": "0.27 eV (46%)"}, "vibrations": "calculated and estimated", "log10_rate_of_crossing_its_top_per_molecule_per_second": {"r²SCAN+rVV10": [10.8, 11.1, 11.4], "rev-vdW-DF2": [10.8, 11.2, 11.4], "optB88-vdW": [8.9, 9.6, 10.1], "spread": [1.9, 1.6, 1.3]}, "notes_on_the_results": {"doubts": ["By r²SCAN+rVV10 at 250 °C its product mostly falls back, so its rate of crossing is an upper limit on its decomposing by this path.", "In C₆H₁₇N₂Si* → CH₂* + C₅H₁₅N₂Si* nothing was followed to the gas. Its products were reached by no joined path, and may still lie far above their lowest places. So the molecule may decompose nearly as fast as it crosses that top.", "Its reaction energy is that of a lower form of the product, to which no way was calculated."]}}, "loss_by_H₂": {"equation": "C₆H₁₇N₂Si* + H₂ → SiMe₂(NMe₂)₂ + H*", "doubts": ["Some of these results are doubtful; see the notes after them."], "top_eV": {"r²SCAN+rVV10": 0.23, "rev-vdW-DF2": 0.31, "optB88-vdW": 0.35, "spread": "0.12 eV (52%)"}, "reaction_energy_with_the_by_product_in_the_gas_eV": {"r²SCAN+rVV10": 0.63, "rev-vdW-DF2": 0.38, "optB88-vdW": 0.56, "spread": "0.25 eV (40%)"}, "vibrations": "calculated", "log10_rate_per_molecule_per_second": {"r²SCAN+rVV10": [0.7, 1.6, 2.1], "rev-vdW-DF2": [0.1, 0.9, 1.4], "optB88-vdW": [-0.5, 0.5, 1.1], "spread": [1.2, 1.1, 1.0]}, "notes_on_the_results": {"doubts": ["The layer is crowded, in that its weakest molecule gains 1.4 eV less than a lone one in r²SCAN+rVV10. Any one molecule's loss can relieve that, so a fast loss may only thin the layer."]}}}, "SiOCH": {"form": "a layer of SiC₄H₁₂N from SiMe₂(NMe₂)₂, held by Si–O bonds, in place of some of the face's H (SiMe₂(NMe₂)₂ + H* → SiC₄H₁₂N* + C₂H₇N)", "doubts": ["Some of these results are doubtful; see the notes after them."], "molecules_in_the_cell": 1, "molecules_per_nm2": 0.7, "height_Å": 3.2, "bonds_to_the_face": {"Si–O": {"for_each_molecule": 1.0, "mean_Å": 1.64}}, "share_of_the_face_hidden_from_above": 0.26, "widest_opening_from_above_Å": 9.1, "face's_protons_left_in_the_cell": {"O–H": 1}, "energy_of_adding_the_first_eV": {"r²SCAN+rVV10": -1.12, "rev-vdW-DF2": -1.04, "optB88-vdW": -1.25, "HSE06-D3(BJ)": -1.21, "ωB97M-V": -1.17, "spread": "0.21 eV (19%)"}, "loss_by_H₂": {"equation": "C₄H₁₂NSi* + H₂ → C₄H₁₃NSi + H*", "top_eV": {"r²SCAN+rVV10": 2.5, "rev-vdW-DF2": 2.39, "optB88-vdW": 2.48, "HSE06-D3(BJ)": 2.52, "ωB97M-V": 2.64, "spread": "0.25 eV (10%)"}, "reaction_energy_with_the_by_product_in_the_gas_eV": {"r²SCAN+rVV10": 1.63, "rev-vdW-DF2": 1.53, "optB88-vdW": 1.8, "HSE06-D3(BJ)": 1.63, "ωB97M-V": 1.66, "spread": "0.27 eV (17%)"}, "vibrations": "calculated", "log10_rate_per_molecule_per_second": {"r²SCAN+rVV10": [-27.3, -21.5, -17.5], "rev-vdW-DF2": [-25.9, -20.4, -16.6], "optB88-vdW": [-27.0, -21.2, -17.3], "HSE06-D3(BJ)": [-27.5, -21.6, -17.6], "ωB97M-V": [-28.9, -22.8, -18.6], "spread": [3.0, 2.4, 2.0]}}, "notes_on_the_results": {"doubts": ["The layer that we call full hides 26% of the face, not counting the face's own groups, and has an opening 9.1 Å wide. One more molecule can be added, and only our criterion on its energy stops the layer there."]}}}, "precursor_on_a_full_layer": {"Ru(0001)": {"note": "These take the layer as given, though r²SCAN+rVV10 doesn't show it to stay at 150 or 250 or 350 °C.", "cell": "1.57 nm², with 178 atoms in the slab and its layer, 2×2 k-points and a cutoff of 540 eV", "whole_molecule": {"held_by": "no bond or hydrogen bond, going by distances", "shortest_distances_Å": {"its H to an inhibitor's N": 2.56}, "height_of_its_Ru_above_the_undisturbed_layer's_highest_heavy_atom_Å": 1.5, "bader_charge_of_the_bound_molecule_e": -0.02, "binding_energy_eV": {"r²SCAN+rVV10": -0.66, "rev-vdW-DF2": -0.52, "optB88-vdW": -0.77, "spread": "0.25 eV (38%)"}, "vibrations": "estimated", "desorption": {"log10_prefactor_per_second_at_250_C": 17.9, "log10_rate_constant_per_second": {"r²SCAN+rVV10": [11.4, 12.7, "at once"], "rev-vdW-DF2": ["at once", "at once", "at once"], "optB88-vdW": [10.1, 11.6, 12.6]}}}, "fastest_reaction_by_r²SCAN+rVV10_at_250_C": {"equation": "RuCpEt(CO)₂ → C₉H₉O₂Ru* + H*, by C–H scission", "doubts": ["Some of these results are doubtful; see the notes after them."], "sort": "scission of one of its C–H bonds", "lengths_at_its_top_Å": {"C–H, parting": 1.43}, "barrier_eV": {"r²SCAN+rVV10": 0.96, "rev-vdW-DF2": 1.2, "optB88-vdW": 1.36, "spread": "0.40 eV (42%)"}, "top_eV": {"r²SCAN+rVV10": 0.31, "rev-vdW-DF2": 0.67, "optB88-vdW": 0.59, "spread": "0.36 eV (116%)"}, "reaction_energy_eV": {"r²SCAN+rVV10": -0.46, "rev-vdW-DF2": -0.05, "optB88-vdW": -0.13, "spread": "0.41 eV (89%)"}, "vibrations": "estimated", "log10_prefactor_per_second_at_250_C": 11.5, "notes_on_the_results": {"doubts": ["By r²SCAN+rVV10 at 250 °C its H could return within a second, so its rate holds only if that H is carried off.", "Its saddle wasn't followed down to the reactants and the products.", "The search moved inhibitors by up to 1.8 Å across the face, and the energies include that. No barrier to those moves was calculated, so the layer may block more than this shows."]}}, "log10_rate_of_the_fastest_reaction_per_site_per_second": {"r²SCAN+rVV10": [-5.3, -4.8, -4.4], "rev-vdW-DF2": [-9.7, -8.3, -7.4], "optB88-vdW": [-8.7, -7.5, -6.7], "spread": [4.4, 3.5, 3.0]}, "other_reactions": [{"equation": "RuCpEt(CO)₂ → Ru(C₅H₅)Et(CO)* + CO*", "doubts": ["Some of these results are doubtful; see the notes after them."], "r²SCAN+rVV10": {"top_eV": 0.53, "reaction_energy_eV": -0.79}, "notes_on_the_results": {"doubts": ["Its saddle wasn't followed down to the reactants and the products.", "The search moved inhibitors by up to 2.5 Å across the face, and the energies include that. No barrier to those moves was calculated, so the layer may block more than this shows."]}}, {"equation": "[C₆H₁₇N₂Si]* + RuCpEt(CO)₂ → [C₆H₁₇N₂Si]Ru(C₅H₅)Et(CO)* + CO, where the inhibitor's group is in square brackets", "doubts": ["Some of these results are doubtful; see the notes after them."], "r²SCAN+rVV10": {"reaction_energy_with_the_by_product_in_the_gas_eV": 1.37}, "notes_on_the_results": {"doubts": ["Its saddle wasn't followed down to the reactants and the products."]}}]}, "SiOCH": {"cell": "1.45 nm², with 126 atoms in the slab and its layer, 1×1 k-points and a cutoff of 540 eV", "doubts": ["Some of these results are doubtful; see the notes after them."], "whole_molecule": {"held_by": "no bond or hydrogen bond, going by distances", "shortest_distances_Å": {"its H to the face's H": 2.21}, "height_of_its_Ru_above_the_undisturbed_layer's_highest_heavy_atom_Å": 0.5, "bader_charge_of_the_bound_molecule_e": 0.0, "binding_energy_eV": {"r²SCAN+rVV10": -0.66, "rev-vdW-DF2": -0.59, "optB88-vdW": -0.88, "HSE06-D3(BJ)": -0.73, "ωB97M-V": -0.75, "spread": "0.29 eV (44%)"}, "vibrations": "estimated", "desorption": {"log10_prefactor_per_second_at_250_C": 17.9, "log10_rate_constant_per_second": {"r²SCAN+rVV10": [11.4, 12.7, "at once"], "rev-vdW-DF2": [12.2, "at once", "at once"], "optB88-vdW": [8.8, 10.5, 11.7], "HSE06-D3(BJ)": [10.6, 12.0, 13.0], "ωB97M-V": [10.4, 11.8, 12.8], "spread": [3.4, null, null]}}}, "fastest_reaction_by_r²SCAN+rVV10_at_250_C": {"equation": "O–H* + RuCpEt(CO)₂ → O–RuEt(CO)₂* + CpH", "sort": "exchange of its C₅H₅ with the face's O–H", "lengths_at_its_top_Å": {"O–H, parting": 1.33, "H–C, forming": 1.3, "Ru–O, forming": 2.12}, "barrier_eV": {"r²SCAN+rVV10": 1.8, "rev-vdW-DF2": 1.79, "optB88-vdW": 1.69, "HSE06-D3(BJ)": 1.89, "ωB97M-V": 2.15, "spread": "0.46 eV (26%)"}, "top_eV": {"r²SCAN+rVV10": 1.14, "rev-vdW-DF2": 1.2, "optB88-vdW": 0.81, "HSE06-D3(BJ)": 1.17, "ωB97M-V": 1.4, "spread": "0.59 eV (52%)"}, "reaction_energy_with_the_by_product_in_the_gas_eV": {"r²SCAN+rVV10": 1.81, "rev-vdW-DF2": 1.7, "optB88-vdW": 1.39, "HSE06-D3(BJ)": 1.72, "ωB97M-V": 1.98, "spread": "0.59 eV (33%)"}, "desorption_barrier_of_the_by_product_eV": {"r²SCAN+rVV10": 0.94, "rev-vdW-DF2": 0.77, "optB88-vdW": 0.9, "HSE06-D3(BJ)": 0.87, "ωB97M-V": 1.05, "spread": "0.28 eV (30%)"}, "vibrations": "estimated", "log10_prefactor_per_second_at_250_C": 12.7}, "log10_rate_of_the_fastest_reaction_per_site_per_second": {"r²SCAN+rVV10": [-17.6, -13.6, -11.0], "rev-vdW-DF2": [-16.4, -12.8, -10.8], "optB88-vdW": [-12.6, -9.6, -7.8], "HSE06-D3(BJ)": [-16.5, -12.8, -10.6], "ωB97M-V": [-19.7, -15.3, -12.6], "spread": [7.1, 5.7, 4.8]}, "other_reactions": [{"equation": "O–H* + RuCpEt(CO)₂ → O–Ru(C₅H₅)(CO)₂* + C₂H₆", "doubts": ["Some of these results are doubtful; see the notes after them."], "r²SCAN+rVV10": {"top_eV": 1.65, "reaction_energy_with_the_by_product_in_the_gas_eV": 0.11}, "notes_on_the_results": {"doubts": ["Its saddle wasn't followed down to the reactants and the products."]}}], "notes_on_the_results": {"doubts": ["D3's coefficients for Ru switch near these structures, by a step of about 0.10 eV for each such atom, so HSE06-D3(BJ)'s values are less sure."]}}}, "precursor_on_a_layer_with_one_molecule_missing": {"Ru(0001)": {"note": "These take the layer as given, though r²SCAN+rVV10 doesn't show it to stay at 150 or 250 or 350 °C.", "cell": "1.57 nm², with 152 atoms in the slab and its layer, 2×2 k-points and a cutoff of 540 eV", "not_searched": ["No further reaction was searched, since in the learned potential the precursor reacts freely with the face itself."], "whole_molecule": {"held_by": "bonding of its C to the face's Ru, bonding of its Ru to the face's Ru and bonding of its O to the face's Ru", "shortest_distances_Å": {"its Ru to the face's Ru": 2.81, "its C to the face's Ru": 1.89}, "height_of_its_Ru_above_the_undisturbed_layer's_highest_heavy_atom_Å": -2.2, "bader_charge_of_the_bound_molecule_e": -1.0, "binding_energy_eV": {"r²SCAN+rVV10": -2.52, "rev-vdW-DF2": -2.02, "optB88-vdW": -2.08, "spread": "0.50 eV (20%)"}, "vibrations": "estimated", "desorption": {"log10_prefactor_per_second_at_250_C": 20.4, "log10_rate_constant_per_second": {"r²SCAN+rVV10": [-8.9, -3.3, 0.5], "rev-vdW-DF2": [-3.0, 1.5, 4.5], "optB88-vdW": [-3.7, 0.9, 4.0], "spread": [5.9, 4.8, 4.0]}}}, "fastest_reaction_by_r²SCAN+rVV10_at_250_C": {"equation": "RuCpEt(CO)₂ → Ru(C₅H₅)Et(CO)* + CO*", "doubts": ["Some of these results are doubtful; see the notes after them."], "sort": "scission of its Ru–CO bond", "lengths_at_its_top_Å": {"Ru–C, parting": 2.55}, "barrier_eV": {"r²SCAN+rVV10": 0.01, "rev-vdW-DF2": 0.03, "optB88-vdW": 0.03, "spread": "0.02 eV"}, "top_eV": {"r²SCAN+rVV10": -2.51, "rev-vdW-DF2": -1.99, "optB88-vdW": -2.05, "spread": "0.52 eV (21%)"}, "reaction_energy_eV": {"r²SCAN+rVV10": -3.22, "rev-vdW-DF2": -2.73, "optB88-vdW": -2.74, "spread": "0.49 eV (15%)"}, "vibrations": "estimated", "log10_prefactor_per_second_at_250_C": 12.8, "notes_on_the_results": {"doubts": ["Its saddle wasn't followed down to the reactants and the products."]}}, "log10_rate_of_the_fastest_reaction_per_site_per_second": {"r²SCAN+rVV10": [4.2, 4.2, 4.1], "rev-vdW-DF2": [4.2, 4.2, 4.1], "optB88-vdW": [4.2, 4.2, 4.1], "spread": [0.0, 0.0, 0.0]}}, "SiOCH": "The cell holds one molecule, so this is the clean surface."}, "comparison": {"about": "These are calculated steps on ideal slabs, and no forecast of whether or where a film grows, even where the methods agree. A rule that we built on such steps called 22 of 50 published cases of selective deposition rightly (44%), where always saying “no selectivity” gets 25. What follows comes from the same states as the rates above. The precursor's uptake is how often an empty site gains it for at least a second. Where the bound molecule stays that long, every collision is assumed to count, less any that a calculated saddle before that state turns back. Otherwise it's the collisions times the chance of its likeliest reaction that leaves its central atom there. It has a range where a product can fall back or carry that atom off, or where the whole molecule, if it ignored its neighbours, would fill most sites but leaves within a second, as the further step that uses that state up takes a second or no time. Where r²SCAN+rVV10 has a by-product leave within that second, its calculated exit is the further step, and gives no range. By our own criterion the inhibitor stays where a lone molecule takes the layer's form within 100 s at 100 Pa, and then can't return to the gas within a second. A form that loses an H to a metal, or an acidic one to a bare metallic nitride's N or a metal's adsorbed O (whose hop to the metal is assumed), stays instead unless it's over 0.2 eV uphill in free energy, with that H adsorbed or gone as H₂ at 0.1 Pa, and always where we lack the H's energy. The layer is then taken to be complete, unless heat removes one of its molecules, or takes one over the top of a scission on a metal (other than a β hydrogen's), within a second, which may only thin it, and the precursor then has no rate. Nor has it where a form that wouldn't last crosses such a top, or loses one of two fragments other than H, sooner than it returns to the gas. Otherwise, where no form stays the surface is taken to be clean, though a few molecules may still break there, and where only another form does, whose layer wasn't calculated, the precursor has no rate. A layer is full by our own cut-off on what a further molecule gains, and a missing molecule's site is as it was before the inhibitor came. Further bonds, cross-links and reactions of a molecule's leftover ligands are left out, and only a few sorts of loss were searched. A form that has given off a by-product is assumed not to return, though on a hydroxylated oxide it might, by taking a neighbouring OH's proton.", "the_inhibitor's_fate": {"Ru(0001)": {"note": "These leave out a possible way of decomposing, which wasn't searched.", "r²SCAN+rVV10": ["thins or decomposes", "thins or decomposes", "thins or decomposes"], "rev-vdW-DF2": ["thins or decomposes", "thins or decomposes", "thins or decomposes"], "optB88-vdW": ["thins or decomposes", "thins or decomposes", "thins or decomposes"]}, "SiOCH": {"note": "These leave out its decomposition, which has no calculated rate.", "r²SCAN+rVV10": ["stays", "stays", "stays"], "rev-vdW-DF2": ["stays", "stays", "stays"], "optB88-vdW": ["stays", "stays", "stays"], "HSE06-D3(BJ)": ["stays", "stays", "stays"], "ωB97M-V": ["stays", "stays", "stays"]}}, "log10_of_the_precursor's_uptake_on_Ru(0001)_over_that_on_SiOCH": {"without the inhibitor": {"r²SCAN+rVV10": [15.0, 12.3, 10.4], "rev-vdW-DF2": [14.3, 11.8, 10.4], "optB88-vdW": [11.5, 9.4, 8.1], "spread": [3.5, 2.9, 2.3]}}, "at_250_C": {"the inhibitor": "By r²SCAN+rVV10, on Ru(0001) the inhibitor thins or decomposes, and on SiOCH it stays. On Ru(0001) heat breaks up a better-held molecule of the layer in very roughly 10^-11 s (C₆H₁₇N₂Si* → CH₂* + C₅H₁₅N₂Si*, -0.6 eV), though its fragments may rejoin. What that leaves can differ from the calculated gap. On Ru(0001) H₂ removes a better-held molecule of the layer in about 10^-2 s (C₆H₁₇N₂Si* + H₂ → SiMe₂(NMe₂)₂ + H*, +0.6 eV), which may only thin it, as it's crowded. What that leaves can differ from the calculated gap. On SiOCH one more molecule would still lower the free energy, by about 0.5 eV, so a real layer may be denser, and may block better. On SiOCH the layer that we call full hides only 26% of the face, not counting any groups of the face's own. On SiOCH each of its molecules keeps a reactive group on its Si, whose further reactions are left out. On SiOCH no rate is given for the layer's loss by heat.", "without the inhibitor": "By r²SCAN+rVV10, on Ru(0001) the precursor binds by 3.2 eV and stays, and is assumed to be taken up at every collision, which is an upper limit, as any barrier on its way in is left out. On SiOCH the precursor is taken up by reacting (O–H* + RuCpEt(CO)₂ → O–RuEt(CO)₂* + CpH), at about 10^-8 s⁻¹. Its calculated uptake is at least tenfold faster on Ru(0001) by all 3 methods."}}}